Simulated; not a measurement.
{"formula": "Cs4K3NaBr8", "space_group": "R-3m", "property": "electric field gradients and quadrupole couplings", "method": {"name": "r²SCAN+rVV10", "program": "dft", "known_error": "In our tests on 74 crystals, 83 quadrupole couplings of various elements lay typically 10% from the measured ones, and within 25% four times in five, though small ones can be far off."}, "notes": ["The gradients are for atoms at rest. Vzz is the tensor's principal value of largest size. A coupling is the size of eQVzz/h, for the isotope's tabulated quadrupole moment Q (Stone, IAEA, INDC(NDS)-0833, 2021). A site's number counts its element's sites in the structure's order.", "The remaining notes are on the crystal's structure and ground state.", "The gap of a halide in r²SCAN+rVV10 is typically 25 to 35% too narrow, by our tests."], "structure": {"cell": {"a": 9.511, "c": 24.071}, "sites": [["Cs", "3a", 0, 0, 0], ["Cs", "9e", 0.5, 0, 0], ["K", "9d", 0.5, 0, 0.5], ["Na", "3b", 0, 0, 0.5], ["Br", "6c", 0, 0, 0.2402], ["Br", "18h", 0.1607, 0.8393, 0.5713]], "relaxed_in": "r²SCAN+rVV10", "starting_structure": "a calculated one from the Alexandria database"}, "values": {"sites": {"Cs1": {"Vzz_1e21_V_per_m2": -4.51, "asymmetry": 0.0, "isotope": "133Cs", "quadrupole_coupling_size_MHz": 0.374, "highest_NQR_line_MHz": 0.08}, "Cs2": {"Vzz_1e21_V_per_m2": -6.29, "asymmetry": 0.32, "isotope": "133Cs", "quadrupole_coupling_size_MHz": 0.522, "highest_NQR_line_MHz": 0.111}, "K": {"Vzz_1e21_V_per_m2": 0.8, "asymmetry": 0.39, "isotope": "39K", "quadrupole_coupling_size_MHz": 1.16, "highest_NQR_line_MHz": 0.595}, "Na": {"Vzz_1e21_V_per_m2": 0.153, "asymmetry": 0.0, "isotope": "23Na", "quadrupole_coupling_size_MHz": 0.386, "highest_NQR_line_MHz": 0.193}, "Br1": {"Vzz_1e21_V_per_m2": 0.096, "asymmetry": 0.0, "Vzz_axis": "along c", "isotope": "79Br", "quadrupole_coupling_size_MHz": 0.713, "highest_NQR_line_MHz": 0.357}, "Br2": {"Vzz_1e21_V_per_m2": 3.05, "asymmetry": 0.02, "Vzz_axis": "towards a neighbouring Na", "isotope": "79Br", "quadrupole_coupling_size_MHz": 22.8, "highest_NQR_line_MHz": 11.4}}}, "ground_state": {"method": "r²SCAN+rVV10", "program": "dft", "energy_above_hull_meV_per_atom": 45, "magnetic_order": "none"}, "notes_on_the_results": {"notes": ["By Löwdin's projections, Br1's p orbital along the axis of Vzz holds 1.86 electrons, and the two across it 1.87 each on average; Br2's p orbital along the axis of Vzz holds 1.86 electrons, and the two across it 1.87 each on average. These counts move charge from anions to cations, so they compare only between sites with like neighbours, and to about 0.03 electron. In our tests an imbalance of under 0.2 electron followed the gradient poorly."]}, "run_times": {"this_property": ["r²SCAN+rVV10 single point with electric field gradients (16 atoms, 4×4×4 k-mesh): 43 s on 4 vCPUs (Intel Xeon).", "r²SCAN+rVV10 single point (16 atoms, 4×4×4 k-mesh): 50 s on 4 vCPUs (Intel Xeon).", "Together these used 6.2 vCPU-minutes."]}}